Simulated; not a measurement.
{"formula": "PrPt", "space_group": "Pnma", "property": "relaxed structure and ground state", "method": {"name": "r²SCAN+D4", "program": "our DFT code", "in_general": "The crystal is relaxed with density functional theory in our DFT code, a plane-wave PAW code, using r²SCAN+D4, with spin. That is r²SCAN, a meta-GGA functional, with the D4 correction for dispersion forces. DFT starts from a learned potential's guess (PET-MAD or PET-OMat) where that lies near the starting structure, and from the starting structure too where the guess goes far. A few collinear magnetic orders are tried wherever a moment survives, and the relaxation keeps the starting symmetry unless such an order lowers it. All this is at 0 K, for perfectly ordered crystals, without zero-point energy, spin–orbit coupling or a Hubbard U. D4 adds an attraction between pairs of atoms, whose strength goes by their elements, their numbers of neighbours and their estimated charges, and a term for triples. For many elements the pairs' strength can change abruptly with the number of neighbours, which put steps of up to 40 meV per atom in the energies of their measured crystals as we scaled the cells. Such steps turned up with Be, Na, Mg, K, Ca, Cr, Mn, Fe, Co, Ni, Rb, Sr, Tc, Ru, Pd, In, Sn, Cs, Ba, Eu, Re, Os, Tl and Pb, though seldom with some of them. Smaller ones, of up to about 7 meV per atom, also turned up with some of the other elements, most often Mo and W.", "caveats": ["Holding 4f in the core leaves false steps in formation energy. Beyond La's own error against measurement, our sesquioxides in plain r²SCAN are bound too weakly by 0.4 eV for each Pr, 0.25 for Nd and 0.1 for Sm, and too strongly by up to 0.1 for Tb to Er and 0.2 for Tm.", "The steps are smaller in alloys. The energy above competing phases mostly cancels these steps. A frozen 4f shell overstates the lanthanides' contraction. In our r²SCAN tests against measured cells, insulators' volumes were typically 2% too large with Pr or Nd and 1 to 2% too small with Dy to Tm, against 0.5% too large with Y, La or Lu.", "Our PAW files hold the 4f electrons of Pr in the core, as those of a trivalent ion, so its 4f moments and levels are left out unless a method treats that shell by name."]}, "notes": ["Pr is calculated as trivalent, with its 4f electrons held in the core, so their moment and levels are left out. Its PAW file is pslibrary's, regenerated by Quantum ESPRESSO 7.5's atomic code with an added f projector that was set by agreement with VASP.", "Holding 4f in the core leaves false steps in formation energy. Beyond La's own error against measurement, our sesquioxides in plain r²SCAN are bound too weakly by 0.4 eV for each Pr, 0.25 for Nd and 0.1 for Sm, and too strongly by up to 0.1 for Tb to Er and 0.2 for Tm. Gd's and Lu's, with 4f in the valence, are 0.15 and 0.2 too weak on that scale. The steps are smaller in alloys. The energy above competing phases mostly cancels these steps. A frozen 4f shell overstates the lanthanides' contraction. In our r²SCAN tests against measured cells, insulators' volumes were typically 2% too large with Pr or Nd and 1 to 2% too small with Dy to Tm, against 0.5% too large with Y, La or Lu."], "structure": {"cell": {"a": 7.409, "b": 4.592, "c": 5.738}, "sites": [["Pr", "4c", 0.1828, 0.25, 0.1391], ["Pt", "4c", 0.0443, 0.25, 0.6525]], "relaxed_in": "r²SCAN+D4", "starting_structure": "a calculated one from the Materials Project", "before_relaxation": {"space_group": "Pnma", "cell": {"a": 7.418, "b": 4.619, "c": 5.744}, "sites": [["Pr", "4c", 0.1831, 0.25, 0.1381], ["Pt", "4c", 0.0444, 0.25, 0.6525]]}}, "values": {"volume_Å3_per_atom": 24.4, "density_g_per_cm3": 11.43, "formation_energy_eV_per_atom": -1.193, "band_gap_eV": 0.0, "magnetic_order_without_4f_moments": "none"}, "notes_on_the_results": {"notes": ["Relaxed PrPt: space group Pnma, 8 atoms in the primitive cell, 24.40 Å³ per atom, 11.43 g/cm³", "Neighbours: Pr has 7 Pt at 2.98 to 3.16 Å and 8 Pr (4 at 3.81, 2 at 3.89 and 2 at 3.92 Å). Pt has 2 Pt at 2.96 Å and 7 Pr at 2.98 to 3.16 Å.", "Formation energy: −1.193 eV per atom, from double hcp Pr (space group P6_3/mmc) and fcc Pt (space group Fm-3m).", "Magnetism: no moments. No lower state came from starting with parallel spins. Pr's 4f moment is left out, since its 4f electrons are held in the core.", "Band gap (r²SCAN+D4): none, so it is a metal. The density of states at the Fermi level, averaged over about 0.1 eV, is 0.53 per eV per atom."]}, "run_times": {"this_calculation": ["Our DFT code, r²SCAN+D4 single point, 5 runs (8 atoms): from 6 s (160 k-points, light settings) to 13 s (160 k-points, spin-polarised, light settings) on 4 vCPUs (AMD EPYC), summing to 49 s.", "Our DFT code, r²SCAN+D4 relaxation, 2 runs (8 atoms, 5 steps): 7 s (200 k-points) and 11 s (480 k-points) on 16 vCPUs (AMD EPYC).", "Our DFT code, r²SCAN+D4 single point with band energies (8 atoms, 240 k-points, bands at 222 k-points): 9 s on 16 vCPUs (AMD EPYC).", "Together these used 10 vCPU-minutes."]}}